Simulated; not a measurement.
{"formula": "AgInW2O8", "space_group": "P2/c", "property": "refractive index and optical absorption", "method": {"name": "r²SCAN by independent particles, moved to HSE06's gap, without excitons, local fields, phonons or spin–orbit coupling", "program": "dft", "known_error": "In our tests on 54 crystals with direct gaps over 1.2 eV, it missed the refractive index measured below the gap by 3% on average, while Abbe numbers were about a quarter too high, and absorption near the edge was often only half the measured."}, "notes": ["If p, d or f levels of W form a band edge, spin–orbit coupling mixes them, which can brighten a weak or forbidden transition, though not one that parity forbids.", "The onsets share the error of HSE06's gap. In our tests on 25 oxides of early transition metals to which it gave 2 to 4 eV, HSE06 missed the measured gap, mostly an edge of absorption, by 0.4 eV on average, and was usually too wide.", "Coordinates of k are in the reciprocal axes of the conventional cell.", "The remaining notes are on the crystal's structure and ground state.", "r²SCAN puts Cu's and Ag's filled d levels too high, so such a compound's gap is typically 0.8 to 1.5 eV too narrow, and can close."], "caution": "Some of these results are doubtful; see the notes after them.", "structure": {"cell": {"a": 10.271, "b": 5.84, "c": 5.039, "beta": 90.84}, "sites": [["Ag", "2e", 0, 0.186, 0.25], ["In", "2f", 0.5, 0.1858, 0.25], ["W", "4g", 0.2597, 0.3223, 0.7549], ["O", "4g", 0.1476, 0.1319, 0.6197], ["O", "4g", 0.1714, 0.4051, 0.0622], ["O", "4g", 0.369, 0.3961, 0.4514], ["O", "4g", 0.3847, 0.1234, 0.8963]], "relaxed_in": "r²SCAN", "starting_structure": "a calculated one from the Materials Project"}, "values": {"refractive_index_at_long_wavelengths": 2.21, "electronic_permittivity": 4.88, "refractive_index_at_589_nm": 2.29, "refractive_index_at_589_nm_by_polarisation": {"along b": 2.22, "at 22° from c": 2.27, "at 23° from a": 2.38}, "birefringence_at_long_wavelengths": 0.132, "birefringence_at_589_nm": 0.157, "abbe_number": 19, "onset_of_direct_absorption_at_1_per_μm_eV": 3.62, "onset_above_band_gap_eV": 0.09, "onset_of_direct_absorption_at_10_per_μm_eV": 3.69, "direct_absorption_at_589_nm_per_μm": 0, "efficiency_of_an_ideal_solar_cell_0.5_μm_thick_by_direct_absorption_percent": 0.8}, "ground_state": {"method": "r²SCAN", "program": "dft", "energy_above_hull_meV_per_atom": 0, "magnetic_order": "none"}, "notes_on_the_results": {"notes": ["Every transition is moved up by 1.15 eV, which makes the least direct gap 3.62 eV, as in HSE06. The band gap in HSE06 is 3.53 eV, and without phonons nothing is absorbed between the two.", "The transition across r²SCAN's least direct gap, at a point near k = (0.14, 0.5, −0.29), is weak: its Kane energy 2|p|²/m is 0.16 eV, as a mean over polarisations. The first transition at that point whose mean Kane energy is 1 eV or more lies 2.92 eV higher. But absorption is strong just above that gap, so the transition across the least direct gap doesn't describe the edge.", "The polarisations' onsets lie close together: their spread, from where one reaches 1 per μm to where all do, is 0.05 eV.", "Up to 11 eV, the mean ε₂, smoothed, has a peak of 6.1 at 6.8 eV.", "Spin–orbit coupling, which is left out, narrows the least direct gap by 0.08 eV, and may move the onsets by as much."]}, "run_times": {"this_property": ["HSE06 single point with band energies (24 atoms, 36 k-points, bands at 6 k-points): 40 s on 16 vCPUs (AMD EPYC).", "r²SCAN single point with independent-particle optics (24 atoms, 75 k-points, 88 empty bands): 11 min on 4 vCPUs (AMD EPYC).", "r²SCAN single point with independent-particle optics (24 atoms, 75 k-points, 1 k-point for the optics, 54 empty bands): 17 s on 16 vCPUs (AMD EPYC).", "Together these used 60 vCPU-minutes."]}}